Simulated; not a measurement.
{"formula": "Sr3CaS4", "space_group": "Cmmm", "property": "Seebeck coefficient against doping and temperature", "of": {"carriers": "electrons"}, "method": {"name": "Boltzmann equation at a constant relaxation time, on HSE06's bands with spin–orbit coupling, as our own script fitted them to its levels and r²SCAN's", "program": "The DFT code and BoltzTraP2 26.3.1", "known_error": "In our only tests with gaps over 1 eV in r²SCAN, on three oxides and TiCoSb, whose gaps reach 2.2 eV, it fell short of all 14 measured coefficients, typically by a third."}, "notes": ["BoltzTraP2 interpolated the bands from 196 k-points that symmetry leaves distinct, and misses further points near the edges by about 1 meV.", "Each mass is that of one parabolic band with as many electrons and the same conductivity or Seebeck coefficient.", "The values without an axis are for grains of all orientations side by side.", "While one sign of carrier conducts, the coefficient depends on how the relaxation time changes with energy, and not on its length. The second set of values has scattering in proportion to the density of states, which in doped crystals missed measurements by more, nearly always falling short, and sometimes had the wrong sign.", "The highest power factor is sought among the dopings of 10¹⁷ to 10²¹ per cm³ that give the coefficient the carriers' own sign, and leave the Fermi level within 0.5 eV of the gap.", "Doping only moves the Fermi level in the static crystal's bands, which is crude at 10²¹ per cm³. Phonon drag and polarons are left out, and whether the crystal can be so doped or so heated isn't calculated.", "The remaining notes are on the crystal's structure and ground state.", "The gap in r²SCAN+rVV10 is typically 20 to 30% too narrow, by our tests."], "structure": {"cell": {"a": 8.396, "b": 11.869, "c": 4.196}, "sites": [["Sr", "2a", 0, 0, 0], ["Sr", "4f", 0.25, 0.25, 0.5], ["Ca", "2b", 0.5, 0, 0], ["S", "4h", 0.2587, 0, 0.5], ["S", "4i", 0, 0.2545, 0]], "relaxed_in": "r²SCAN+rVV10", "starting_structure": "a calculated one from the Materials Project"}, "values": {"net_doping_per_cm3": [1e+18, 1e+19, 1e+20, 1e+21], "seebeck_coefficient_microvolt_per_K": {"300 K": [-494, -299, -125, -31], "600 K": [-585, -388, -199, -63], "900 K": [-639, -441, -248, -92]}, "seebeck_coefficient_with_scattering_by_density_of_states_microvolt_per_K": {"300 K": [-430, -241, -91, -17], "600 K": [-533, -337, -156, -38], "900 K": [-588, -391, -201, -61]}, "seebeck_coefficient_by_axis_microvolt_per_K": {"a": {"300 K": [-496, -301, -125, -31], "600 K": [-586, -388, -198, -63], "900 K": [-639, -441, -247, -93]}, "b": {"300 K": [-490, -296, -124, -32], "600 K": [-584, -386, -198, -64], "900 K": [-638, -440, -248, -93]}, "c": {"300 K": [-496, -300, -125, -31], "600 K": [-586, -389, -199, -61], "900 K": [-639, -441, -248, -89]}}, "conductivity_over_relaxation_time_1e18_per_ohm_m_s": {"300 K": [0.066, 0.66, 6.6, 62], "600 K": [0.066, 0.66, 6.6, 62], "900 K": [0.065, 0.65, 6.5, 62]}, "conductivity_over_relaxation_time_by_axis_1e18_per_ohm_m_s": {"a": {"300 K": [0.064, 0.65, 6.6, 61], "600 K": [0.065, 0.65, 6.5, 61], "900 K": [0.064, 0.64, 6.4, 61]}, "b": {"300 K": [0.069, 0.69, 6.8, 63], "600 K": [0.068, 0.68, 6.7, 64], "900 K": [0.067, 0.67, 6.6, 64]}, "c": {"300 K": [0.064, 0.64, 6.5, 62], "600 K": [0.065, 0.65, 6.5, 62], "900 K": [0.064, 0.64, 6.4, 61]}}, "fermi_level_above_the_conduction_band_bottom_eV": {"300 K": [-0.08, -0.01, 0.08, 0.35], "600 K": [-0.21, -0.09, 0.05, 0.35], "900 K": [-0.37, -0.19, 0.0, 0.34]}, "conductivity_mass_in_electron_masses": {"300 K": [0.43, 0.43, 0.43, 0.45], "600 K": [0.43, 0.43, 0.43, 0.45], "900 K": [0.43, 0.43, 0.43, 0.45]}, "seebeck_mass_in_electron_masses": {"300 K": [1.0, 1.0, 1.0, 1.0], "600 K": [1.0, 1.0, 1.0, 1.1], "900 K": [1.0, 1.0, 1.0, 1.1]}, "highest_power_factor_over_relaxation_time_1e10_W_per_m_K2_s": {"300 K": 10, "600 K": 29, "900 K": 53}, "doping_at_that_power_factor_per_cm3": {"300 K": 1e+20, "600 K": 2e+20, "900 K": 5e+20}, "seebeck_coefficient_at_that_power_factor_microvolt_per_K": {"300 K": -127, "600 K": -135, "900 K": -125}, "gap_of_these_bands_eV": 3.37}, "ground_state": {"method": "r²SCAN+rVV10", "program": "dft", "energy_above_hull_meV_per_atom": 14, "magnetic_order": "none"}, "notes_on_the_results": {"notes": ["The bands are r²SCAN's, corrected by a fit to HSE06's own levels at 43 k-points. Near the edges the fit misses a point that is left out of it by about 1 meV, on average.", "The bands have a gap of 3.37 eV, against a gap of 2.81 eV in r²SCAN with spin–orbit coupling.", "Within 0.3 eV of their bottom, the conduction bands have minima at the zone-boundary point k = (0, 1, 0.5) (one valley), at Γ (one valley, 0.01 eV higher) and at the zone-boundary point k = (0, 1, 0.5) (one valley, 0.02 eV higher). Here k is in the reciprocal axes of the conventional cell. Valleys with a barrier of under 15 meV between them count as one."]}, "run_times": {"this_property": ["r²SCAN single point, 2 runs (8 atoms): 10 s (54 k-points) and 10 s (225 k-points) on 4 vCPUs (AMD EPYC).", "r²SCAN single point with band energies, 2 runs (8 atoms, 54 k-points): 8 s (bands at 8 k-points) and 14 s (bands at 76 k-points) on 4 vCPUs (AMD EPYC).", "r²SCAN+SOC single point with band energies, 4 runs (8 atoms, 54 k-points): from 10 s (bands at 12 k-points) to 17 s (bands at 73 k-points) on 16 vCPUs (AMD EPYC), summing to 60 s.", "Gaussian-process model of a hybrid's correction to the bands, 3 runs: 1 to 2 s each on 4 vCPUs (Intel Xeon), summing to 4 s.", "HSE06+SOC single point with band energies, 2 runs (8 atoms, 45 k-points, light settings): 62 s (bands at 13 k-points) and 71 s (bands at 18 k-points) on 16 vCPUs (AMD EPYC).", "BoltzTraP2, band interpolation and Boltzmann transport (8 atoms, 10 bands, 196 irreducible k-points): 6 s on 4 vCPUs (Intel Xeon).", "BoltzTraP2, band interpolation and search for valleys (8 atoms, 10 bands, 196 irreducible k-points): 3 s on 4 vCPUs (Intel Xeon).", "Together these used 55 vCPU-minutes."]}}